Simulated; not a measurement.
{"formula": "Li2EuGeSe2S2", "space_group": "C2", "property": "orbital make-up of the electronic states", "method": {"name": "r²SCAN, with Löwdin's projections of the states", "program": "our DFT code", "known_error": "In our tests on 61 crystals, our DFT code and VASP agreed within 0.05 eV on a centre and 1 point on a share nine times in ten, but another choice of orbitals often changes a share by 10 to 60% of itself, and typically moves a centre by 0.1 eV, or by 0.3 for an early metal's d and 0.7 for a metal's p."}, "notes": ["Our DFT code projects the states on free atoms' orbitals, made orthogonal by Löwdin's method, and our own script averages over energy, so counts and shares are approximate.", "A shell's centre is the mean energy of the middle 80% of its filled states, over all its element's atoms, and its marks are the means around their 10% and 90% points. Its count includes its share of the bonds, so a formally empty shell has one too.", "Energies are from the valence-band top, and states are counted down to −12 eV, or −17 for Eu 5d, Ge 4s, Ge 4p, Se 4p and S 3p. A shell may have gaps between its marks, so its centre is a mean and needn't be a level. Weight in a distant band can pull a mark far out, and the centre too.", "The shares of the highest filled and the lowest empty state are means over any states that are degenerate with them. Those within 0.3 eV can differ, since a flatter band nearby can outweigh that state.", "The rest of the states lies in shells that aren't named, such as most elements' outer s, or in no orbital, as between the atoms. Most metals' empty p shells aren't projected on, so their neighbours' counts and shares take in part of that weight.", "The d shell of Eu is wide enough to take in part of the neighbours' states, so its weight in the filled states can be too high.", "These states are calculated without spin–orbit coupling, which would split Eu 4f and Se 4p.", "The remaining notes are on the crystal's structure and ground state.", "r²SCAN can make the volume of a compound of divalent Eu 5% too small.", "r²SCAN puts europium's filled 4f states too high, so the real gap may be much wider than r²SCAN's.", "r²SCAN can choose the wrong magnetic order, or give one to a crystal that really has none."], "values": {"filled_shells": {"Eu 5d": {"electrons_per_atom": 1.3, "centre_eV": null, "lower_mark_eV": null, "upper_mark_eV": -2.6}, "Eu 4f": {"electrons_per_atom": 7.0, "centre_eV": -0.05, "lower_mark_eV": -0.1, "upper_mark_eV": 0.0}, "Ge 4s": {"electrons_per_atom": 1.2, "centre_eV": -11.17, "lower_mark_eV": -15.4, "upper_mark_eV": -8.2}, "Ge 4p": {"electrons_per_atom": 2.2, "centre_eV": null, "lower_mark_eV": null, "upper_mark_eV": -4.2}, "Se 4p": {"electrons_per_atom": 4.7, "centre_eV": -3.59, "lower_mark_eV": -6.0, "upper_mark_eV": -2.3}, "S 3p": {"electrons_per_atom": 4.8, "centre_eV": -3.95, "lower_mark_eV": -6.3, "upper_mark_eV": -2.6}}, "shares_within_0.3_eV_of_the_valence_band_top_percent": {"Eu 4f": 98}, "shares_within_0.3_eV_of_the_conduction_band_bottom_percent": {"Ge 4s": 29, "Eu 5d": 21, "Se 4p": 18, "S 3p": 14, "Eu 4f": 11, "Ge 4p": 1, "the rest": 7}, "shares_of_the_highest_filled_state_percent": {"Eu 4f": 97, "Eu 5d": 1, "Se 4p": 1, "S 3p": 1}, "shares_of_the_lowest_empty_state_percent": {"Ge 4s": 26, "Eu 5d": 22, "Eu 4f": 21, "Se 4p": 14, "S 3p": 12, "the rest": 6}}, "structure": {"cell": {"a": 10.272, "b": 6.707, "c": 6.708, "beta": 129.86}, "sites": [["Li", "4c", 0.2496, 0, 0.2658], ["Eu", "2a", 0, 0.4934, 0], ["Ge", "2b", 0, 0.0146, 0.5], ["Se", "4c", 0.1652, 0.8045, 0.8659], ["S", "4c", 0.164, 0.2023, 0.4675]], "relaxed_in": "r²SCAN", "starting_structure": "a calculated one from the Open Quantum Materials Database"}, "ground_state": {"method": "r²SCAN", "program": "our DFT code", "energy_above_hull_meV_per_atom": 5, "magnetic_order": "antiferromagnetic"}, "notes_on_the_results": {"notes": ["Part of Eu 5d lies far down, among the s bands, which pull its lower mark down to −14.2 eV, and can pull its centre too, which comes out at −5.55 eV, so neither is given as a value.", "Part of Ge 4p lies far down, among the s bands, which pull its lower mark down to −14.0 eV, and can pull its centre too, which comes out at −7.48 eV, so neither is given as a value."]}, "run_times": {"this_property": ["Our DFT code, r²SCAN single point with density of states (16 atoms, 75 k-points, 600-point k-mesh for the density of states, spin-polarised): 2.5 min on 16 vCPUs (AMD EPYC)."]}}